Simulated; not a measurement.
{"formula": "La2NBr2F", "space_group": "Ibam", "property": "point defect", "of": {"defect": "Br vacancy"}, "method": {"name": "HSE06 supercell at one k-point, with the atoms held where r²SCAN left them after a search in PBEsol, and corrected for its size", "program": "VASP 6.6.1, with our DFT code for the band gap and the permittivities, and pydefect 0.10.1 for the correction", "known_error": "Seven anion vacancies' levels were 0.5 eV from measured ones on average."}, "notes": ["Charges from +1 to −1 were calculated, in a supercell of 60 atoms whose images lie 12.0 Å apart. There, at one mean-value k-point, away from Γ, VASP relaxed five defect structures with PBEsol, and then, with r²SCAN, the best at each charge that the defect held. A relaxation stops, often at its first step in the second functional, once it is predicted to gain under 4 meV more in the first or 8 meV in the second, and that gain is counted. One that runs out of steps may have up to 50 meV left. The size correction (after Kumagai and Oba) uses a static permittivity of 12.2 to 18.1 by axis.", "The remaining notes are on the crystal's structure and ground state.", "The gap of a halide in r²SCAN is typically 25 to 35% too narrow, by our tests."], "caution": "Some of these results are doubtful; see the notes after them.", "values": {"host_band_gap_eV": 3.76, "stable_charges": [1, 0], "transition_levels": [{"charges": "+1/0", "above_valence_band_eV": 3.2, "below_conduction_band_eV": 0.56}]}, "structure": {"cell": {"a": 6.016, "b": 14.862, "c": 5.983}, "sites": [["La", "8j", 0.2154, 0.0838, 0], ["N", "4a", 0, 0, 0.25], ["Br", "8j", 0.2323, 0.3193, 0], ["F", "4b", 0.5, 0, 0.25]], "relaxed_in": "r²SCAN", "starting_structure": "a calculated one, made by putting other elements into a structure from the Materials Project or the Crystallography Open Database and relaxing it with the learned potential PET-OMat"}, "ground_state": {"method": "r²SCAN", "program": "our DFT code", "energy_above_hull_meV_per_atom": 0, "magnetic_order": "none"}, "notes_on_the_results": {"notes": ["VASP then ran HSE06 on four of the defect's structures and on the perfect cell, with the atoms held. Those are the states that were stable in r²SCAN or might become so, and the hybrid hasn't tested any other charge. The valence-band top is the perfect cell's highest level, moved by r²SCAN's step from its k-point to the true top, and the gap of 3.8 eV is HSE06's by our DFT code.", "As the Fermi level rises through the gap, the defect's charge goes from +1 to 0. (+1/0) lies 3.20 eV above the valence-band top and 0.56 eV below the conduction-band bottom. No negative state was found to be stable in the gap (though the crossing (0/−1) lies only 0.12 eV inside the conduction band).", "Counting from the valence-band top, the study from r²SCAN's energies, in the same gap, has (+1/0) at 3.09 eV.", "At a charge of +1, its 6 nearest La (at first 3.24 to 3.94 Å away) move about 0.05 Å outwards, its 2 nearest F (at first 3.38 Å away) move about 0.1 Å inwards, its 2 nearest N (at first 3.47 Å away) move about 0.1 Å inwards, and its 4 nearest Br (at first 3.64 Å away) move about 0.2 Å inwards. At a charge of 0, with one unpaired electron and 53% of the atoms' spin on three La, its 6 nearest La (at first 3.24 to 3.94 Å away) move by under 0.05 Å on average, its 2 nearest F (at first 3.38 Å away) move by under 0.05 Å on average, its 2 nearest N (at first 3.47 Å away) move by under 0.05 Å on average, and its 4 nearest Br (at first 3.64 Å away) move about 0.1 Å inwards.", "Much of the conduction-band bottom lies on La, whose 4f levels r²SCAN misplaces, so the defect's levels are less sure than usual.", "HSE06 often makes so wide a gap too narrow, by a few tenths of an eV or, in the widest, by over 2 eV, so levels may lie further from one edge or both than is given, and one just inside the true gap may be missed."]}, "run_times": {"this_property": ["Our DFT code, r²SCAN single point (12 atoms, 32 k-points): 9 s on 4 vCPUs (Intel Xeon).", "Our DFT code, HSE06 single point with band energies (12 atoms, 32 k-points, bands at 1 k-point): 82 s on 16 vCPUs (Intel Xeon).", "Our DFT code, r²SCAN single point with band energies (12 atoms, 64 k-points, bands at 4 k-points): 17 s on 4 vCPUs (Intel Xeon).", "Our DFT code, r²SCAN DFPT Γ-point phonons, permittivity and Born charges with their ground state (12 atoms, 32 k-points, further k-points of its own for the field's response): 37 s on 16 vCPUs (Intel Xeon).", "pydefect, finite-size charge corrections, 14 runs: 2 to 3 s each on 4 vCPUs, summing to 30 s.", "Its runs, timed or not, include those on the perfect crystal, and the semilocal search for the defect's structures."]}}